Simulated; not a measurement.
{"formula": "Pd8AgSb2", "space_group": "Immm", "property": "electric field gradients and quadrupole couplings", "method": {"name": "r²SCAN", "program": "our DFT code", "known_error": "In our tests on 74 crystals, 83 quadrupole couplings of various elements lay typically 10% from the measured ones, and within 25% four times in five, though small ones can be far off."}, "notes": ["The gradients are for atoms at rest. Vzz is the tensor's principal value of largest size. A coupling is the size of eQVzz/h, for the isotope's tabulated quadrupole moment Q (Stone, IAEA, INDC(NDS)-0833, 2021). A site's number counts its element's sites in the structure's order.", "Spin–orbit coupling is left out, which can move the gradients at and beside Sb. In our tests it moved some heavy elements' by next to nothing, and Bi's in Bi₂Se₃ by over half."], "caution": "Some of these results are doubtful; see the notes after them.", "structure": {"cell": {"a": 4.168, "b": 7.326, "c": 11.969}, "sites": [["Pd", "4g", 0, 0.294, 0], ["Pd", "4i", 0, 0, 0.1506], ["Pd", "8l", 0, 0.2286, 0.3391], ["Ag", "2b", 0, 0.5, 0.5], ["Sb", "4j", 0.5, 0, 0.315]], "relaxed_in": "r²SCAN", "starting_structure": "a calculated one from the Alexandria database"}, "values": {"sites": {"Pd1": {"Vzz_1e21_V_per_m2": -2.6, "asymmetry": 0.01, "isotope": "105Pd", "quadrupole_coupling_size_MHz": 41.5, "highest_NQR_line_MHz": 12.4}, "Pd2": {"Vzz_1e21_V_per_m2": -2.33, "asymmetry": 0.54, "isotope": "105Pd", "quadrupole_coupling_size_MHz": 37.1, "highest_NQR_line_MHz": 10.6}, "Pd3": {"Vzz_1e21_V_per_m2": 5.06, "asymmetry": 0.9, "isotope": "105Pd", "quadrupole_coupling_size_MHz": 80.7, "highest_NQR_line_MHz": 21.7}, "Ag": {"Vzz_1e21_V_per_m2": 0.88, "asymmetry": 0.39}, "Sb": {"Vzz_1e21_V_per_m2": 2.17, "asymmetry": 0.79, "Vzz_axis": "along c", "isotope": "121Sb", "quadrupole_coupling_size_MHz": 28.5, "highest_NQR_line_MHz": 7.8}}}, "ground_state": {"method": "r²SCAN", "program": "our DFT code", "energy_above_hull_meV_per_atom": 11, "magnetic_order": "none"}, "notes_on_the_results": {"notes": ["At Sb, a coarser mesh of k-points changes the gradient by 8%.", "By Löwdin's projections, Sb's p orbital along the axis of Vzz holds 1.06 electrons, and the two across it 1.09 each on average. These counts move charge from anions to cations, so they compare only between sites with like neighbours, and to about 0.03 electron. In our tests an imbalance of under 0.2 electron followed the gradient poorly.", "The gradient at Pd1, Pd2 and Pd3 is what is left of large parts that cancel. In our repeats of gradients over 0.3 × 10²¹ V/m² that passed our other checks, our DFT code's and VASP's sizes differed by over a quarter at 3 of 36 sites of Pd and 12 of 55 of Pt.", "At Pd1, Pd2, Pd3 and Ag, a coarser mesh of k-points may change the gradient by up to a quarter, or by 0.04 × 10²¹ V/m² where it is small.", "Where the asymmetry is near 1, Vzz's sign and axis say little."]}, "run_times": {"this_property": ["Our DFT code, r²SCAN single point with electric field gradients (11 atoms, 1,080 k-points): 18 s on 16 vCPUs (AMD EPYC).", "Our DFT code, r²SCAN single point with electric field gradients (11 atoms, 540 k-points): 30 s on 4 vCPUs (AMD EPYC).", "Our DFT code, r²SCAN single point (11 atoms, 540 k-points): 46 s on 4 vCPUs (AMD EPYC).", "Together these used 9.9 vCPU-minutes."]}}